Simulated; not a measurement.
{"formula": "KClO4", "space_group": "Pnma", "property": "Seebeck coefficient against doping and temperature", "of": {"carriers": "electrons"}, "method": {"name": "Boltzmann equation at a constant relaxation time, on HSE06's bands with spin–orbit coupling, as our own script fitted them to its levels and r²SCAN's", "program": "The DFT code and BoltzTraP2 26.3.1", "known_error": "In our only tests with gaps over 1 eV in r²SCAN, on three oxides and TiCoSb, whose gaps reach 2.2 eV, it fell short of all 14 measured coefficients, typically by a third. Our checks add no k-points between the lines that a note describes, so a value can occasionally be off by several times what they show, above all where many bands cross near an edge, as in a supercell."}, "notes": ["Each mass is that of one parabolic band with as many electrons and the same conductivity or Seebeck coefficient.", "The values without an axis are for grains of all orientations side by side.", "While one sign of carrier conducts, the coefficient depends on how the relaxation time changes with energy, and not on its length. The second set of values has scattering in proportion to the density of states, which in doped crystals missed measurements by more, nearly always falling short, and sometimes had the wrong sign.", "The highest power factor is sought among the dopings of 10¹⁷ to 10²¹ per cm³ that give the coefficient the carriers' own sign, and leave the Fermi level within 0.5 eV of the gap.", "Doping only moves the Fermi level in the static crystal's bands, which is crude at 10²¹ per cm³. Phonon drag and polarons are left out, and whether the crystal can be so doped or so heated isn't calculated.", "The remaining notes are on the crystal's structure and ground state.", "The gap in r²SCAN is typically 20 to 30% too narrow, by our tests."], "caution": "The crystal's structure or ground state is in some doubt; see the notes after the results.", "values": {"net_doping_per_cm3": [1e+18, 1e+19, 1e+20, 1e+21], "seebeck_coefficient_microvolt_per_K": {"300 K": [-419, -227, -77, null], "600 K": [-510, -314, -136, null], "900 K": [-563, -366, -180, null]}, "seebeck_coefficient_with_scattering_by_density_of_states_microvolt_per_K": {"300 K": [-373, -185, -51, null], "600 K": [-462, -268, -98, null], "900 K": [-513, -317, -135, null]}, "seebeck_coefficient_by_axis_microvolt_per_K": {"a": {"300 K": [-419, null, null, null], "600 K": [-510, -314, -136, null], "900 K": [-563, -366, -180, null]}, "b": {"300 K": [-419, -227, -77, null], "600 K": [-510, -314, -136, null], "900 K": [-563, -366, -180, null]}, "c": {"300 K": [-419, -227, -77, null], "600 K": [-510, -314, -136, null], "900 K": [-563, -366, -179, null]}}, "conductivity_over_relaxation_time_1e18_per_ohm_m_s": {"300 K": [0.049, 0.49, 4.7, null], "600 K": [0.048, 0.48, 4.6, null], "900 K": [0.046, 0.46, 4.5, null]}, "conductivity_over_relaxation_time_by_axis_1e18_per_ohm_m_s": {"a": {"300 K": [0.048, null, 4.6, null], "600 K": [0.046, 0.46, 4.5, null], "900 K": [0.045, 0.45, 4.4, null]}, "b": {"300 K": [0.051, 0.5, 4.9, null], "600 K": [0.049, 0.49, 4.8, null], "900 K": [0.048, 0.48, 4.7, null]}, "c": {"300 K": [0.05, 0.49, 4.8, null], "600 K": [0.048, 0.48, 4.7, null], "900 K": [0.047, 0.47, 4.6, null]}}, "fermi_level_above_the_conduction_band_bottom_eV": {"300 K": [-0.06, 0.01, 0.13, null], "600 K": [-0.18, -0.05, 0.12, null], "900 K": [-0.31, -0.13, 0.09, null]}, "conductivity_mass_in_electron_masses": {"300 K": [0.57, 0.57, 0.6, null], "600 K": [0.59, 0.59, 0.61, null], "900 K": [0.61, 0.61, 0.62, null]}, "seebeck_mass_in_electron_masses": {"300 K": [0.56, 0.56, 0.57, null], "600 K": [0.57, 0.57, 0.57, null], "900 K": [0.57, 0.57, 0.58, null]}, "highest_power_factor_over_relaxation_time_1e10_W_per_m_K2_s": {"300 K": 3.1, "600 K": 8.6, "900 K": 15}, "doping_at_that_power_factor_per_cm3": {"300 K": 4e+19, "600 K": 1e+20, "900 K": 2e+20}, "seebeck_coefficient_at_that_power_factor_microvolt_per_K": {"300 K": -130, "600 K": -134, "900 K": -139}, "gap_of_these_bands_eV": 8.0}, "structure": {"cell": {"a": 8.788, "b": 5.636, "c": 7.238}, "sites": [["K", "4c", 0.1807, 0.25, 0.1593], ["Cl", "4c", 0.0701, 0.25, 0.6874], ["O", "4c", 0.1951, 0.25, 0.5571], ["O", "4c", 0.4264, 0.25, 0.9084], ["O", "8d", 0.0809, 0.0406, 0.8041]], "relaxed_in": "r²SCAN", "starting_structure": "a measured one from the Crystallography Open Database"}, "ground_state": {"method": "r²SCAN", "program": "dft", "energy_above_hull_meV_per_atom": 28, "magnetic_order": "none"}, "notes_on_the_results": {"notes": ["The bands are r²SCAN's, corrected by a fit to HSE06's own levels at 36 k-points. Near the edges the fit misses a point that is left out of it by about 1 meV, on average.", "The bands have a gap of 8.00 eV, against a gap of 6.76 eV in r²SCAN with spin–orbit coupling.", "Within 0.3 eV of their bottom, the conduction bands have minima at Γ (one valley).", "The sums count the calculated bands' states within 1.2 eV of the band edges, with BoltzTraP2's limit on the Fermi function's argument (fd._FD_XMAX) set to 60. For the second set, our script finds the mean squared velocity at each energy in bins of 0.005 meV, on up to eight randomly shifted k-meshes.", "BoltzTraP2 interpolated the bands from 241 k-points that symmetry leaves distinct, and misses further points near the edges by about 2 meV. The crystal's lattice planes lie up to 8.8 Å apart, so each k-point near a band edge was put on a line of 12 across the zone, at right angles to those planes. As a check, the sums were repeated with lines of half as many, and with a Fourier series that is smoother from one line to the next, each time with other random shifts. That changes the given tables of Seebeck coefficients and conductivities by 5% or less, with a coefficient's size taken as at least 86 μV/K and at most 500. Any that it changes by over 5%, or doesn't give, is null, as is an axis's coefficient wherever its conductivity is. So is any mass or power factor that rests on one, or itself changes by over 10%, or whose best doping isn't settled.", "A Seebeck coefficient is also null where the Fermi level would lie over 0.5 eV beyond the gap, which wasn't calculated.", "The remaining notes are on the crystal's structure and ground state.", "Only estimates put some other structures of this formula higher, so one may still be lower. They rest partly on a stored DFT result in the DFT code's r²SCAN+rVV10, shifted by a fit to the scale of the DFT code's r²SCAN, and partly on structures that a learned potential relaxed, and DFT didn't."]}, "run_times": {"this_property": ["r²SCAN+SOC single point with band energies, 4 runs (24 atoms, 24 k-points): from 18 s (bands at 6 k-points) to 58 s (bands at 65 k-points) on 16 vCPUs (AMD EPYC), summing to 2.1 min.", "Gaussian-process model of a hybrid's correction to the bands, 3 runs: 1 s each on 4 vCPUs (AMD EPYC), summing to 3 s.", "HSE06+SOC single point with band energies, 3 runs (24 atoms, 12 k-points, light settings): from 55 s (bands at 9 k-points) to 80 s (bands at 12 k-points) on 32 vCPUs (AMD EPYC), summing to 3.3 min.", "r²SCAN+SOC single point with band energies, 2 runs (24 atoms, 24 k-points): 1.7 min (bands at 85 k-points) and 1.7 min (bands at 86 k-points) on 16 vCPUs (Intel Xeon).", "BoltzTraP2, band interpolation and Boltzmann transport, 3 runs (24 atoms, 14 bands): from 23 s to 26 s (both of those: 241 irreducible k-points) on 4 vCPUs (AMD EPYC), summing to 74 s.", "BoltzTraP2, band interpolation and search for valleys (24 atoms, 14 bands, 76 irreducible k-points): 4 s on 4 vCPUs (AMD EPYC).", "Together these used 3.3 vCPU-hours."]}}